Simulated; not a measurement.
{"fragment": "TaI5", "formula": "TaI5", "covered_by": "Ta*, 27 in the cell, or 17.7 a nm²", "face": "TaSi₂(10-12)", "about": "Part of a network of reactions for the thermal atomic layer deposition of TaSi2 on itself. The slab was cut from the crystal at rev-vdW-DF2's lattice (a = 4.800, c = 6.586 Å), and is 7.6 Å thick, with its lowest 52% of atoms held and Si outermost. In rev-vdW-DF2 it had the lowest surface energy of 24 endings of 6 low-index faces that aren't polar, each in its smallest cell, at chemical potentials midway between those of the film's equilibria with its two neighbouring solids. In rev-vdW-DF2's tests of this slab with Cl, CO and an adatom, a finer k-mesh than the energies' moved an energy of adsorption by up to 0.009 eV (0.6%), a wider cell (where the site was the same) by 0.01 eV (0.7%), and more held layers by 0.06 eV (3.8%), where the percentages are of those energies' mean size.", "method": "Plane-wave PAW DFT in our DFT code. rev-vdW-DF2 made the structures and vibrations, from starts that learned potentials proposed, and r²SCAN+rVV10, optB88-vdW and RPBE are single points on those structures. optB88-vdW is close kin to rev-vdW-DF2, so their agreement shows little. RPBE has no dispersion, so it binds large fragments too weakly, to the slab and to each other. A star marks what is adsorbed. Energies are electronic, with no zero-point energy unless they say so. PET-MAD ran with D3 dispersion. The slab is Ta27Si60, with its lowest 45 atoms held, in a cell of 1.53 nm² by 27.5 Å, with a dipole correction. Its k-mesh is 2×2 shifted for structures and 3×3 shifted for energies, which are extrapolated from a Gaussian smearing of 0.2 eV. Each energy had a search for lower electronic states. rev-vdW-DF2's also tested for a magnet, and the other methods have spin only where it found one. In a bond or a structure the slab's atoms are marked (s) and the layer's (l), and z is from the slab's highest atom under the layer alone. Atoms count as bonded within 1.22 times the sum of their covalent radii plus 0.1 Å, and hollows of different stacking aren't told apart. The layer serves as the surface. Its atoms stay near their places in the lowest arrangement found in which all touch the slab, and none of the slab's moves by over about 1.8 Å. Each energy is taken against that layer alone. Whatever the equation names is added to the whole layer. Whether such a layer would form, or last at a process's temperature, isn't tested here.", "the_layer_alone_in_rev-vdW-DF2": {"copies_by_their_bonds": {"Ta to 1 Si": 9, "Ta to 3 Si and 1 Ta": 4, "Ta to 3 Si and 2 Ta": 3, "Ta to 2 Si and 1 Ta": 3, "Ta to 4 Si and 3 Ta": 3, "Ta to 5 Si and 2 Ta": 3, "Ta to 2 Si": 2}, "contacts_of_bonding_length_between_copies": {"Ta–Ta": 88}, "it_rebuilds_the_face": "It moves atoms of the slab by up to about 1.7 Å."}, "known_errors": ["Against 9 binding energies of H, O and small molecules on Ru, Rh and Ir, derived from measurements, the mean absolute error was 0.33 eV (29% of the mean size) in rev-vdW-DF2, 0.49 (43%) in r²SCAN+rVV10, 0.33 (29%) in optB88-vdW and 0.29 (25%) in RPBE. In rev-vdW-DF2, all of them were too strong. RPBE's error is mostly that of NH₃ and two alkanes, which it binds too weakly or not at all. In rev-vdW-DF2, 7 differences between them of over 0.2 eV (0.61 on average) were 25% off, and 100% had the right sign. So rev-vdW-DF2 missed our pass mark (0.2 eV and 25%, with differences under 50% off and 85% right in sign). Trends between faces are barely tested. No measured case had a halogen, a precursor or a large ligand, or was on Mo or a compound.", "In all 26 whole reactions that were checked against tabulated enthalpies (of metal halides, carbonyls and RuO₄), all four methods put the way from the gaseous precursor to the film too far uphill, by a mean 1.6 to 1.9 eV a molecule (47% to 57% of the mean size). Their spread doesn't show this error, and how it's shared among the steps is unknown.", "That check is of clean faces. Among spectators only two values were checked, water's binding among O on Ru and CO's barrier to burning among O on Rh (with 0.44 of a layer, against the measured 0.5), and the mean absolute error was 0.18 eV (20% of the mean size) in rev-vdW-DF2, 0.33 (37%) in r²SCAN+rVV10, 0.18 (21%) in optB88-vdW and 0.27 (30%) in RPBE. These are too few for a pass.", "A lower arrangement may exist. A fragment that is no step's reactant has seldom had such a start.", "Of 161 random states and tops on covered faces, a search twice as long from another seed found one lower by over 0.1 eV for 29 (18%), by 1.12 eV at most, and only a higher one for 25. It found one for 1 of the 2 that had none.", "In 14 random cases with no spin in the narrower cells, VASP's r²SCAN+rVV10 gave the saddles' heights over their two ends within 0.008 eV of this program's on average (1.0% of their mean size), and 0.04 eV at worst."], "search": "The learned potential PET-MAD relaxed 112 starts, and then 96 changes to the lowest. The starts brought the free molecule down onto the layer, and as that could bond its centre to the surface, 72 more were docked. Another learned potential relaxed the lowest again, with more starts. DFT relaxed 3 of the proposed structures.", "outcome": "No minimum was found in which it and the layer both stay whole. In rev-vdW-DF2 the lowest of the starts that broke gave TaI3* + 2 I*.", "run_times": ["a search for a fragment's layers with the learned potential PET-MAD (117 atoms): 2,686 s on 16 vCPUs (AMD EPYC).", "anneals by molecular dynamics, and relaxations with a learned potential, and not DFT (114 atoms): 105 s on one shared H100.", "relaxations with a learned potential, and not DFT, 2 runs (114 to 120 atoms): 2 to 41 s each on one shared H100.", "rev-vdW-DF2 relaxation of a slab in our DFT code, 7 runs (114 to 120 atoms): 230 to 2,508 s each on 16 vCPUs (AMD EPYC, Intel Xeon).", "rev-vdW-DF2 single point on a slab in our DFT code, with a search for lower electronic states, 2 runs (114 atoms): 65 to 702 s each on 16 vCPUs (AMD EPYC).", "a search for a fragment's poses with the learned potential PET-MAD (120 atoms): 3,090 s on 16 vCPUs (Intel Xeon).", "a run of our DFT code that needed more memory (114 atoms): 266 s on 16 vCPUs (AMD EPYC).", "rev-vdW-DF2 single point on a slab in our DFT code, with a search for lower electronic states (114 atoms): 350 s on 32 vCPUs (AMD EPYC).", "r²SCAN+rVV10 single point on a slab in our DFT code, with a search for lower electronic states (114 atoms): 786 s on 16 vCPUs (Intel Xeon).", "optB88-vdW single point on a slab in our DFT code, with a search for lower electronic states (114 atoms): 466 s on 16 vCPUs (Intel Xeon).", "RPBE single point on a slab in our DFT code, with a search for lower electronic states (114 atoms): 189 s on 16 vCPUs (AMD EPYC)."]}